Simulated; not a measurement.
{"formula": "RbLi2BiI6", "space_group": "R-3", "property": "refractive index and optical absorption", "method": {"name": "r²SCAN with spin–orbit coupling, by independent particles, with the shift that would give HSE06's gap without the coupling, and without excitons, local fields or phonons", "program": "dft", "known_error": "In our tests it missed 15 measured gaps of compounds of Tl, Pb or Bi by 0.4 eV on average, mostly too low, and eight refractive indices were 4% too high."}, "notes": ["Each transition is smeared by 0.1 eV, which limits how well an onset is placed.", "The remaining notes are on the crystal's structure and ground state.", "Without spin–orbit coupling, the gap in r²SCAN+rVV10 of a compound of Pb, Bi or Po can be far wider than the real one, as it is in PbTe and Bi₂Te₃.", "With spin–orbit coupling a gap in r²SCAN+rVV10 is usually too narrow, so it needn't be nearer the real one than the gap without."], "structure": {"cell": {"a": 7.497, "c": 25.931}, "sites": [["Rb", "3a", 0, 0, 0], ["Li", "6c", 0, 0, 0.1671], ["Bi", "3b", 0, 0, 0.5], ["I", "18f", 0.0077, 0.3439, 0.4336]], "relaxed_in": "r²SCAN+rVV10", "starting_structure": "a calculated one from the Alexandria database"}, "values": {"refractive_index_at_long_wavelengths": 2.15, "electronic_permittivity": 4.62, "refractive_index_at_589_nm": 2.41, "refractive_index_at_589_nm_by_polarisation": {"across c": 2.47, "along c": 2.3}, "birefringence_at_long_wavelengths": 0.093, "birefringence_at_589_nm": 0.172, "abbe_number": null, "onset_of_direct_absorption_at_1_per_μm_eV": 2.65, "onset_above_band_gap_eV": 0.1, "onset_of_direct_absorption_at_10_per_μm_eV": 2.67, "direct_absorption_at_589_nm_per_μm": 0, "efficiency_of_an_ideal_solar_cell_0.5_μm_thick_by_direct_absorption_percent": 9.3}, "ground_state": {"method": "r²SCAN+rVV10", "program": "dft", "energy_above_hull_meV_per_atom": 29, "magnetic_order": "none"}, "notes_on_the_results": {"notes": ["Every transition is moved up by 0.40 eV, which without the coupling would make the least direct gap 3.82 eV, as in HSE06. The coupling narrows r²SCAN's least direct gap by 1.17 eV, to 2.25 eV, which the shift makes 2.65 eV. It narrows r²SCAN's band gap by 1.13 eV, and the same change turns the 3.68 eV in HSE06 into 2.55 eV.", "Up to 10 eV, the mean ε₂, smoothed by 0.1 eV, has 5 peaks, of which the lowest in energy and the most prominent are 5.6 at 2.9 eV, 5.2 at 4.4 eV, 4.0 at 5.3 eV and 5.8 at 7.7 eV.", "The mean index rises by 0.5417 from 656 to 486 nm, for an Abbe number of 2.6, which doesn't count, since the crystal absorbs at or near those wavelengths.", "Sunlight (AM1.5G) offers 5.6 mA/cm² above the band gap of 2.55 eV, of which a film 500 nm thick on a mirror, with no reflection at its front, absorbs 4.5 by direct transitions. With only the radiative loss of a perfect absorber with that gap, a film's efficiency would be 9.3%.", "Without the coupling, by the same functional and shift, absorption would reach 1 per μm at 3.82 eV, which is 0.14 eV above its band gap of 3.68 eV; the index at 589 nm would be 2.22; the Abbe number would be 10.2; a film's efficiency would be 0.2%."]}, "run_times": {"this_property": ["r²SCAN single point, 2 runs (10 atoms): 10 s (25 k-points) and 14 s (100 k-points) on 4 vCPUs (Intel Xeon).", "r²SCAN single point with band energies (10 atoms, 25 k-points, bands at 51 k-points): 11 s on 16 vCPUs (Intel Xeon).", "r²SCAN single point with band energies, 2 runs (10 atoms, 25 k-points): 21 s (bands at 30 k-points) and 29 s (bands at 48 k-points) on 4 vCPUs (Intel Xeon).", "HSE06 single point with band energies (10 atoms, 16 k-points, bands at 7 k-points): 26 s on 16 vCPUs (Intel Xeon).", "r²SCAN+SOC single point with band energies (10 atoms, 25 k-points, with a search for the band edges over many further k-points): 12 s on 16 vCPUs (Intel Xeon).", "r²SCAN+SOC single point with independent-particle optics (10 atoms, 36 k-points, 972-point k-mesh for the optics, 272 bands): 8.0 min on 16 vCPUs (Intel Xeon).", "r²SCAN single point with independent-particle optics (10 atoms, 36 k-points, 972-point k-mesh for the optics, 136 bands): 46 s on 16 vCPUs (Intel Xeon).", "r²SCAN single point with independent-particle optics (10 atoms, 50 k-points, 136 bands, k·p interpolation between the k-points): 79 s on 4 vCPUs (Intel Xeon).", "Together these used 2.7 vCPU-hours."]}}